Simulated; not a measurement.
{"film": "amorphous InGaZnO₄ of low density (5.24 g/cm³)", "defect": "one added H", "method": "Plane-wave PAW DFT in VASP 6.6.1, with the potentials In_d, Ga_d_GW, Zn, O and H, at 450 eV, in a periodic amorphous cell of about 72 metal atoms, made self-consistent at the one k-point (¼, ¼, ¼). Each run begins with a rough one in PBEsol, which in a charged cell gives a BRMIX warning, as it starts from neutral atoms. Every run is a single point at a structure that r²SCAN relaxed in our DFT code, in a cell that a learned potential had quenched. A defect's structure is a minimum from a search about one site. It needn't be the lowest there, nor its charge the stable one. The cell has one defect for about 100 O, and a uniform background cancels any charge. Its O are matched to the perfect film's by the least movement, which also names any vacant site, and a distance from the defect is from the nearest of that site and its H. The O K edge is the absorption of X-rays by one O's 1s electron, in the dipole approximation, as the mean of three polarisations. The cell is made self-consistent, without spin, with a whole 1s electron or half of one taken from that O and from the cell, in the meta-GGA r²SCAN or LAK. With that density held, the empty levels are found at four special k-points. A line's energy is its level, plus the cost in total energy of the whole hole in the same functional, plus one constant for each method, which puts crystalline ZnO's highest peak at 537.6 eV, the median of seven published spectra, which span 1.1 eV. Lines are Gaussians, 1 eV wide at half height, and there are no vibrations or excitations of a second electron. Everything is for 528 to 548 eV. The edge is where the cross-section first reaches 0.25 Mb, the mean energy is weighted by it, and a peak is a maximum that stands out by 3% of the highest. An initial-state shift is the depth of r²SCAN's 1s level with no hole, less the mean in the perfect cell. For that, the levels of the half of the atoms that lie furthest from the defect are aligned with the perfect cell's. The O is the hydroxyl's, or at a vacancy the one within 4 Å whose level the vacancy changes most, up or down. It's compared with the O at the same site of the perfect film. A film's spectrum would be the mean over all its O. The initial-state shifts aren't corrected for the charged defect's periodic images or background. In, Ga and Zn count as bonded to O within 2.65, 2.35 and 2.5 Å, and to H within 2.45, 2.2 and 2.25, and H to O within 1.3.", "film's_making": "The film is modelled by 8 cubic, periodic and stoichiometric cells of 168 atoms, with no surface and no hydrogen of their own. A learned potential cooled each from a melt, at 10 K/ps from 1,900 to 700 K, in a swollen box that it then released, which left it less dense, with wider voids. r²SCAN relaxed the cells to zero pressure, though a cube keeps a shear stress of about 1 GPa, and aged them: it put a vacancy (neutral, and +2) or a proton at each O, or a hydride beside each metal atom, relaxed, undid that and relaxed again, and kept any form that was over 0.04 eV lower with no O–O or metal–metal bond. A wider search can still find lower ones. A sputtered or ALD film isn't made so, and its structure may differ.", "known_errors": "At three sites in r²SCAN with a whole hole, a 3×3×3 mesh in place of the four k-points changed the cross-section by 1% on average, and moved the edge and peaks by at most 0.1 eV, though a faint peak can come or go. No larger cell was tried, and no second code has repeated a spectrum.", "lab_check": "Six measured peaks of crystalline β-Ga₂O₃, In₂O₃ and Mg(OH)₂ were compared with our nearest ones. On the scale that we had fixed beforehand, from the highest peaks of ZnO and MgO, r²SCAN's with a whole hole were 1.0 eV off on average, or 30% of the peaks' spacing, which misses our bar of 15%. That matched different peaks of MgO, so after seeing the spectra we set the scale here on ZnO alone. On it the miss is 0.5 eV (15%) with a whole hole in either functional, which is no fresh test. Half a hole does as well on the oxides, but gives no separate first peak in the hydroxide. The heights weren't checked, and we found no measured spectrum of a film like these or of a defect.", "series": "O K edges: added H atoms in amorphous InGaZnO₄ of low density (5.24 g/cm³)", "cell": {"name": "cell 4, site 124", "atoms_with_no_defect": "In24 Ga24 Zn24 O96", "side_Å": 13.5, "film's_density_g/cm³": 5.24}, "charge": "+1", "hydrogen_is": "a hydroxyl", "atoms_within_4_Å_of_the_defect_or_described_below,_by_their_numbers_in_this_cell,_xyz_in_Å": "H 168: 0.00 0.00 0.00; O 137: -0.35 -0.87 -0.26; O 149: 1.21 1.73 -0.39; Zn 65: -0.63 -0.55 -2.32; Zn 50: 1.30 -2.21 -0.19; Zn 52: -1.38 -1.87 1.17; O 146: 2.54 -0.74 0.14; In 2: 2.21 1.01 1.28; In 12: 2.08 1.03 -2.22; O 143: 1.15 -0.58 -3.07; O 97: 0.93 1.41 2.92; O 124: -1.44 -0.99 2.95; Zn 60: -2.56 1.91 -1.43; O 76: -1.64 1.03 -2.95; O 83: 1.37 -2.75 1.77; O 104: -1.54 3.37 -0.62; Zn 51: -1.02 0.91 3.51; O 163: -3.14 -2.10 0.24; O 159: -1.68 -2.07 -2.74; In 16: 0.71 3.73 -0.78; O 131: -3.79 0.89 -0.11; O 156: 1.05 -3.46 -1.64", "about_this_form": ["The film doesn't go back once this defect is undone, so its changes include a lasting rearrangement."], "O": "atom 137", "is": "a hydroxyl's O", "neighbours_(and_how_many_O_each_metal_has)": "Zn at 2.03 Å (4 O), Zn at 2.11 Å (4 O), Zn at 2.12 Å (4 O); H at 0.971 Å", "from_the_defect_Å": 0.97, "in_the_perfect_film": "Zn at 1.96 Å (4 O), Zn at 2.08 Å (4 O), Zn at 2.11 Å (4 O), In at 2.14 Å (5 O)", "moved_from_there_Å": 0.27, "initial-state_shift_in_r²SCAN_eV": 0.77, "of_which_the_change_from_the_perfect_film_eV": 0.8, "absorption_in_the_perfect_film": {"cross-section_in_Mb_at_every_0.5_eV_from_528_eV": {"r²SCAN, whole hole": "0.00 0.00 0.00 0.00 0.01 0.04 0.10 0.20 0.34 0.51 0.72 0.97 1.11 1.04 0.91 0.87 0.88 0.85 0.80 0.77 0.70 0.63 0.56 0.50 0.47 0.39 0.34 0.32 0.30 0.29 0.31 0.36 0.38 0.38 0.36 0.35 0.34 0.35 0.38 0.40 0.41", "r²SCAN, half a hole": "0.00 0.00 0.00 0.01 0.03 0.08 0.14 0.23 0.35 0.48 0.65 0.91 1.03 1.01 1.01 1.03 1.08 1.07 1.04 0.98 0.93 0.85 0.77 0.69 0.59 0.51 0.46 0.41 0.39 0.38 0.41 0.44 0.44 0.42 0.39 0.38 0.39 0.41 0.42 0.43 0.45", "LAK, whole hole": "0.00 0.00 0.00 0.00 0.01 0.06 0.12 0.22 0.37 0.55 0.77 1.02 1.10 0.96 0.84 0.84 0.86 0.81 0.76 0.71 0.64 0.58 0.52 0.48 0.44 0.37 0.32 0.31 0.30 0.30 0.32 0.36 0.38 0.38 0.36 0.34 0.33 0.35 0.38 0.39 0.40"}, "peaks_in_eV_(and_Mb)": {"r²SCAN, whole hole": "534.0 (1.11), 544.1 (0.39)", "r²SCAN, half a hole": "536.1 (1.09), 543.9 (0.44)", "LAK, whole hole": "533.9 (1.11), 544.1 (0.38)"}, "edge_eV": {"r²SCAN, whole hole": 531.7, "r²SCAN, half a hole": 531.6, "LAK, whole hole": 531.6}, "mean_energy_eV": {"r²SCAN, whole hole": 538.24, "r²SCAN, half a hole": 538.43, "LAK, whole hole": 538.17}}, "absorption_with_the_defect": {"cross-section_in_Mb_at_every_0.5_eV_from_528_eV": {"r²SCAN, whole hole": "0.00 0.00 0.00 0.00 0.00 0.00 0.00 0.00 0.03 0.08 0.15 0.27 0.44 0.61 0.81 1.17 1.34 1.21 1.14 1.18 1.17 1.12 1.01 0.86 0.74 0.66 0.66 0.64 0.49 0.35 0.32 0.30 0.29 0.30 0.32 0.33 0.32 0.32 0.30 0.30 0.33", "r²SCAN, half a hole": "0.00 0.00 0.00 0.00 0.00 0.00 0.00 0.01 0.03 0.07 0.11 0.18 0.27 0.37 0.55 0.78 0.87 0.92 1.04 1.17 1.22 1.27 1.30 1.28 1.16 1.02 1.05 1.00 0.75 0.58 0.50 0.43 0.42 0.42 0.41 0.40 0.40 0.36 0.35 0.37 0.38", "LAK, whole hole": "0.00 0.00 0.00 0.00 0.00 0.00 0.00 0.01 0.04 0.11 0.19 0.32 0.49 0.63 0.82 1.16 1.30 1.14 1.08 1.16 1.17 1.11 0.96 0.80 0.70 0.63 0.63 0.62 0.49 0.36 0.32 0.30 0.29 0.30 0.32 0.32 0.32 0.32 0.29 0.30 0.32"}, "peaks_in_eV_(and_Mb)": {"r²SCAN, whole hole": "535.9 (1.34), 537.6 (1.18)", "r²SCAN, half a hole": "539.2 (1.30), 541.2 (1.06)", "LAK, whole hole": "535.9 (1.30), 537.8 (1.18)"}, "edge_eV": {"r²SCAN, whole hole": 533.44, "r²SCAN, half a hole": 533.88, "LAK, whole hole": 533.26}, "mean_energy_eV": {"r²SCAN, whole hole": 539.03, "r²SCAN, half a hole": 539.85, "LAK, whole hole": 538.97}}, "change_from_the_perfect_film_eV": {"edge": {"r²SCAN, whole hole": 1.75, "r²SCAN, half a hole": 2.28, "LAK, whole hole": 1.66}, "mean energy": {"r²SCAN, whole hole": 0.79, "r²SCAN, half a hole": 1.42, "LAK, whole hole": 0.8}}, "run_times": ["r²SCAN ground state, with core levels and field gradients, in VASP, 2 runs (168 to 169 atoms): 655 to 732 s each on 16 vCPUs (AMD EPYC).", "r²SCAN single point with a core hole, and its absorption at that density, in VASP, 2 runs (168 to 169 atoms): 2,670 to 3,161 s each on 16 vCPUs (Intel Xeon).", "r²SCAN single point with half a core hole, and its absorption at that density, in VASP, 2 runs (168 to 169 atoms): 1,803 to 2,480 s each on 16 vCPUs (AMD EPYC, Intel Xeon).", "LAK single point with a core hole, and its absorption at that density, in VASP, 2 runs (168 to 169 atoms): 3,045 to 3,407 s each on 16 vCPUs (AMD EPYC, Intel Xeon).", "LAK ground state, with core levels and field gradients, in VASP, 2 runs (168 to 169 atoms): 850 to 976 s each on 16 vCPUs (AMD EPYC)."]}